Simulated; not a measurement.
{"formula": "FrAm2F8", "space_group": "C2/m", "property": "electric field gradients and quadrupole couplings", "method": {"name": "r²SCAN", "program": "dft", "known_error": "In our tests on 74 crystals, none a known magnet or with a U, 83 quadrupole couplings lay typically 10% from the measured ones, but small ones can be far off, and in four salts with nearly degenerate d orbitals Fe's Mössbauer splittings were mostly 1.6 to 3 times too large."}, "notes": ["The gradients are for atoms at rest. Vzz is the tensor's principal value of largest size. A site's number counts its element's sites in the structure's order.", "Spin–orbit coupling is left out, which can move the gradients at and beside Am. In our tests it moved some heavy elements' by next to nothing, and Bi's in Bi₂Se₃ by over half.", "We haven't compared a gradient at Fr with measurement, so the known error doesn't cover it.", "The gradients are those of the magnetic state, whose order, uneven filling of the orbitals or slight distortion can give a site a gradient or an asymmetry that the structure's symmetry forbids. Where it makes a site's atoms differ, the largest is given.", "The remaining notes are on the crystal's structure and ground state.", "Nearly all the compounds of Am and Fr from which the hull is built are copies of like elements' compounds, so a missing competing phase is likelier than usual.", "A partly filled 5f shell has several states in r²SCAN, and a calculation can end in one that is up to 0.1 eV per atom above the lowest, with another gap and another ranking of the magnetic orders. In our tests against measurement, r²SCAN bound trivalent americium too weakly, by about 0.8 eV for each Am atom, and tetravalent by 0.4. So it can make americium divalent where it really isn't.", "The ground state's moments on americium are the spins alone, without the orbital moments that spin–orbit coupling brings. In trivalent americium, the usual kind, the orbital moment cancels the spin, so americium may really have no moment.", "r²SCAN can give a metal moments that are too large, or that the real one lacks, and can choose the wrong order."], "caution": "Some of these results are doubtful; see the notes after them.", "structure": {"cell": {"a": 7.097, "b": 11.467, "c": 4.511, "beta": 95.03}, "sites": [["Fr", "2a", 0, 0, 0], ["Am", "4h", 0, 0.3294, 0.5], ["F", "4g", 0, 0.2853, 0], ["F", "4i", 0.4113, 0, 0.2542], ["F", "8j", 0.1899, 0.1528, 0.5547]], "relaxed_in": "r²SCAN", "starting_structure": "a guess, made by putting other elements into another crystal's structure, with its cell estimated from like compounds, by learned potentials and a fit to DFT's volumes"}, "values": {"sites": {"Fr": {"Vzz_1e21_V_per_m2": 4.69, "asymmetry": 0.35}, "Am": {"Vzz_1e21_V_per_m2": null}, "F1": {"Vzz_1e21_V_per_m2": 5.18, "asymmetry": 0.05, "Vzz_axis": "along c"}, "F2": {"Vzz_1e21_V_per_m2": 4.35, "asymmetry": 0.58, "Vzz_axis": "along b"}, "F3": {"Vzz_1e21_V_per_m2": 4.54, "asymmetry": 0.3, "Vzz_axis": "at 18° to its shortest bond (to Am)"}}}, "ground_state": {"method": "r²SCAN", "program": "dft", "energy_above_hull_meV_per_atom": 0, "magnetic_order": "ferromagnetic", "kind_of_order_is_decided_in_this_method": false}, "notes_on_the_results": {"notes": ["In 10²¹ V/m², Vzz comes out as −11.4 (asymmetry 0.13) at Am. That isn't given as a value, since the f shell may be partly filled, and this calculation can't be relied on for which of its orbitals are filled.", "By Löwdin's projections, F1's p orbital along the axis of Vzz holds 1.81 electrons, and the two across it 1.88 each on average; F2's p orbital along the axis of Vzz holds 1.82 electrons, and the two across it 1.88 each on average; F3's p orbital along the axis of Vzz holds 1.81 electrons, and the two across it 1.88 each on average. These counts move charge from anions to cations, so they compare only between sites with like neighbours, and to about 0.03 electron. In our tests an imbalance of under 0.2 electron followed the gradient poorly.", "At Fr, a coarser mesh of k-points may change the gradient by up to a quarter, or by 0.04 × 10²¹ V/m² where it is small.", "The remaining notes are on the crystal's structure and ground state.", "The magnetic order is undecided, since the lowest states are too close to rank with confidence.", "The ground state's Fermi level lies less than 0.1 eV above a gap of about 0.4 eV, with 1 electron between them for every 11 atoms, and less than 0.1 eV below a gap of about 0.5 eV, with 1 hole between them for every 11 atoms. r²SCAN puts the filled 5f levels of americium too high and the empty ones too low, which can close a gap, and then makes its magnetic order unreliable. Such salts are usually insulators, so the real crystal may well have a gap."]}, "run_times": {"this_property": ["r²SCAN single point with electric field gradients, 2 runs (11 atoms, spin-polarised): 37 s (480 k-points) and 66 s (1,056 k-points) on 16 vCPUs.", "r²SCAN single point (11 atoms, 480 k-points, spin-polarised): 80 s on 16 vCPUs (Intel Xeon).", "Together these used 49 vCPU-minutes."]}}